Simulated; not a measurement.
{"formula": "RhPd4Pt3", "space_group": "Pmm2", "property": "magnetic moments under pressure", "method": {"name": "r²SCAN, from cells of slightly less and more volume with the shape and atoms relaxed, at 0 K", "program": "dft", "known_error": "In our tests of r²SCAN on three strongly magnetic metals, the net moment's fall with pressure was within 12% of the measured one in two of them, but three times too small in YFe₂, and in 29 crystals whose d ln m/d ln V was 1 or more, another meta-GGA found no magnetic order in half, and typically differed by a factor of two in the rest."}, "notes": ["The values leave out spin–orbit coupling.", "The remaining notes are on the crystal's structure and ground state.", "The magnetic orders were compared without spin–orbit coupling, which is strong on Rh, and can change which is lowest.", "r²SCAN can give a metal moments that are too large, or that the real one lacks, and can choose the wrong order."], "values": {"log_moment_slope_with_log_volume": 3.18, "hydrostatic_bulk_modulus_GPa": 216}, "structure": {"cell": {"a": 2.749, "b": 3.949, "c": 11.026}, "sites": [["Rh", "1a", 0, 0, 0], ["Pd", "1a", 0, 0, 0.249], ["Pd", "1a", 0, 0, 0.5011], ["Pd", "1d", 0.5, 0.5, 0.6262], ["Pd", "1d", 0.5, 0.5, 0.8779], ["Pt", "1a", 0, 0, 0.753], ["Pt", "1d", 0.5, 0.5, 0.1232], ["Pt", "1d", 0.5, 0.5, 0.3751]], "relaxed_in": "r²SCAN", "starting_structure": "a calculated one from the Alexandria database"}, "ground_state": {"method": "r²SCAN", "program": "dft", "energy_above_hull_meV_per_atom": 20, "magnetic_order": "ferromagnetic"}, "notes_on_the_results": {"notes": ["With 2% less and more volume (steps of 0.02 in ln V), and the shape and atoms relaxed, in the same magnetic order, the pressure changes by +4.54 and −4.09 GPa, which is a bulk modulus of 216 GPa. Each 1% of volume changes a by 0.30%, b by 0.38% and c by 0.33%.", "The integral of the spin density's size, which is 0.54 μB per atom, changes by −6.96% when squeezed and by +5.78% when stretched, so d ln m/d ln V is 3.18. The net moment changes by −0.267 and +0.219 μB per formula unit."]}, "run_times": {"this_property": ["r²SCAN relaxation in a fixed cell, 8 runs (8 atoms, 702 k-points, spin-polarised): from 20 s to 76 s (both of those: 2 steps) on 16 vCPUs, summing to 5.6 min."]}}